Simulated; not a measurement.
{"formula": "CaCl2·6H2O", "space_group": "P321", "property": "Seebeck coefficient against doping and temperature", "of": {"carriers": "electrons"}, "method": {"name": "Boltzmann equation at a constant relaxation time, on HSE06's bands with spin–orbit coupling, as our own script fitted them to its levels and r²SCAN's", "program": "The DFT code and BoltzTraP2 26.3.1", "known_error": "In our only tests with gaps over 1 eV in r²SCAN, on three oxides and TiCoSb, whose gaps reach 2.2 eV, it fell short of all 14 measured coefficients, typically by a third."}, "notes": ["BoltzTraP2 interpolated the bands from 78 k-points that symmetry leaves distinct, and misses further points near the edges by about 2 meV.", "Each mass is that of one parabolic band with as many electrons and the same conductivity or Seebeck coefficient.", "The values without an axis are for grains of all orientations side by side.", "While one sign of carrier conducts, the coefficient depends on how the relaxation time changes with energy, and not on its length. The second set of values has scattering in proportion to the density of states, which in doped crystals missed measurements by more, nearly always falling short, and sometimes had the wrong sign.", "The highest power factor is sought among the dopings of 10¹⁷ to 10²¹ per cm³ that give the coefficient the carriers' own sign, and leave the Fermi level within 0.5 eV of the gap.", "Doping only moves the Fermi level in the static crystal's bands, which is crude at 10²¹ per cm³. Phonon drag and polarons are left out, and whether the crystal can be so doped or so heated isn't calculated.", "The remaining notes are on the crystal's structure and ground state.", "The gap in r²SCAN+rVV10 is typically 20 to 30% too narrow, by our tests."], "caution": "Some of these results are doubtful; see the notes after them.", "values": {"net_doping_per_cm3": [1e+18, 1e+19, 1e+20, 1e+21], "seebeck_coefficient_microvolt_per_K": {"300 K": [-393, -203, -64, null], "600 K": [-483, -288, -117, null], "900 K": [-537, -340, -158, null]}, "seebeck_coefficient_with_scattering_by_density_of_states_microvolt_per_K": {"300 K": [-344, -161, -41, null], "600 K": [-434, -241, -81, null], "900 K": [-487, -291, -115, null]}, "seebeck_coefficient_by_axis_microvolt_per_K": {"a": {"300 K": [-393, -203, -64, null], "600 K": [-483, -288, -117, null], "900 K": [-536, -340, -158, null]}, "c": {"300 K": [-393, -203, -64, null], "600 K": [-483, -288, -117, null], "900 K": [-537, -340, -158, null]}}, "conductivity_over_relaxation_time_1e18_per_ohm_m_s": {"300 K": [0.061, 0.6, 5.8, null], "600 K": [0.059, 0.59, 5.7, null], "900 K": [0.057, 0.57, 5.6, null]}, "conductivity_over_relaxation_time_by_axis_1e18_per_ohm_m_s": {"a": {"300 K": [0.061, 0.61, 5.8, null], "600 K": [0.059, 0.59, 5.7, null], "900 K": [0.058, 0.58, 5.6, null]}, "c": {"300 K": [0.059, 0.59, 5.7, null], "600 K": [0.058, 0.58, 5.6, null], "900 K": [0.056, 0.56, 5.5, null]}}, "fermi_level_above_the_conduction_band_bottom_eV": {"300 K": [-0.05, 0.02, 0.16, null], "600 K": [-0.16, -0.03, 0.15, null], "900 K": [-0.29, -0.11, 0.13, null]}, "conductivity_mass_in_electron_masses": {"300 K": [0.47, 0.47, 0.49, null], "600 K": [0.48, 0.48, 0.5, null], "900 K": [0.49, 0.49, 0.51, null]}, "seebeck_mass_in_electron_masses": {"300 K": [0.46, 0.46, 0.47, null], "600 K": [0.46, 0.46, 0.47, null], "900 K": [0.47, 0.47, 0.47, null]}, "highest_power_factor_over_relaxation_time_1e10_W_per_m_K2_s": {"300 K": 2.8, "600 K": 7.8, "900 K": 14}, "doping_at_that_power_factor_per_cm3": {"300 K": 3e+19, "600 K": 8e+19, "900 K": 1e+20}, "seebeck_coefficient_at_that_power_factor_microvolt_per_K": {"300 K": -129, "600 K": -131, "900 K": -134}, "gap_of_these_bands_eV": 6.44}, "structure": {"cell": {"a": 7.796, "c": 3.835}, "sites": [["Ca", "1a", 0, 0, 0], ["O", "3e", 0.3126, 0, 0], ["O", "3f", 0.7867, 0, 0.5], ["H", "6g", 0.0997, 0.4374, 0.8975], ["H", "6g", 0.1137, 0.7674, 0.4731], ["Cl", "2d", "1/3", "2/3", 0.5659]], "relaxed_in": "r²SCAN+rVV10", "starting_structure": "a measured one from the Crystallography Open Database"}, "ground_state": {"method": "r²SCAN+rVV10", "program": "dft", "energy_above_hull_meV_per_atom": 0, "magnetic_order": "none"}, "notes_on_the_results": {"notes": ["The bands are r²SCAN's, corrected by a fit to HSE06's own levels at 42 k-points. Near the edges the fit misses a point that is left out of it by about 2 meV, on average.", "The bands have a gap of 6.44 eV, against a gap of 5.56 eV in r²SCAN with spin–orbit coupling.", "Within 0.3 eV of their bottom, the conduction bands have minima at Γ (one valley).", "A null Seebeck coefficient at one doping is where the Fermi level would lie over 0.5 eV beyond the gap, which wasn't calculated."]}, "run_times": {"this_property": ["r²SCAN single point, 2 runs (21 atoms): 7 s (45 k-points) and 17 s (250 k-points) on 4 vCPUs (AMD EPYC).", "r²SCAN single point with band energies (21 atoms, 45 k-points, bands at 65 k-points): 8 s on 16 vCPUs (AMD EPYC).", "r²SCAN single point with band energies (21 atoms, 45 k-points, bands at 3 k-points): 9 s on 4 vCPUs (AMD EPYC).", "r²SCAN+SOC single point with band energies, 4 runs (21 atoms, 45 k-points): from 7 s (bands at 4 k-points) to 26 s (bands at 68 k-points) on 16 vCPUs (AMD EPYC), summing to 60 s.", "Gaussian-process model of a hybrid's correction to the bands, 3 runs: 2 s each on 4 vCPUs (AMD EPYC), summing to 6 s.", "HSE06+SOC single point with band energies, 2 runs (21 atoms, 36 k-points, light settings): 2.6 min (bands at 14 k-points) and 3.4 min (bands at 18 k-points) on 16 vCPUs (AMD EPYC).", "BoltzTraP2, band interpolation and Boltzmann transport (21 atoms, 18 bands, 78 irreducible k-points): 10 s on 4 vCPUs (AMD EPYC).", "BoltzTraP2, band interpolation and search for valleys (21 atoms, 18 bands, 78 irreducible k-points): 3 s on 4 vCPUs (AMD EPYC).", "Together these used 2.0 vCPU-hours."]}}